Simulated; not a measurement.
{"formula": "HgCdTe2", "space_group": "R3m", "property": "phonon spectrum", "method": {"name": "harmonic phonons by finite displacements in r²SCAN+rVV10", "program": "The DFT code for the forces and phonopy 4.13 for the dynamical matrices, with our own scripts for the force constants, their interpolation and the sums", "known_error": "In our tests of r²SCAN on insulators without moments, the highest optical frequency at Γ, without any longitudinal shift, was typically 1.3% from the measured one (91 crystals) and the entropy at 298 K 1.2% (62), with nine in ten within about 6 and 4%, but one soft polar mode was 30% too low. Those tests had phonopy's usual interpolation, and not this one, which hasn't been tested against measurement. It's least sure for the softest sound waves, which it can make too stiff or too soft, and so for the displacements, above all in layers, chains or molecules."}, "notes": ["The force constants are from frozen waves at 8 distinct wavevectors, on a superlattice that is at least 18 Å across. The softest waves were calculated again with more k-points.", "The band gap in r²SCAN+rVV10 is too small for Born charges, so the LO–TO splitting is left out near Γ, and the top of each band of modes may be too low. So may the highest frequency, and any gap between the bands may be too wide or not be real.", "The sums over the modes are given whether or not the crystal survives to each temperature, and leave out anharmonicity and thermal expansion.", "An instability between the calculated wavevectors could be missed, as could a weak one to a uniform strain.", "The Debye temperature is that of a Debye spectrum with the same mean frequency, and can lie far from the usual one, which rests on the sound waves.", "Wavevectors q are in the reciprocal axes of the conventional cell.", "The values leave out spin–orbit coupling.", "The remaining notes are on the crystal's structure and ground state.", "With spin–orbit coupling a gap in r²SCAN+rVV10 is usually too narrow, so it needn't be nearer the real one than the gap without."], "caution": "Some of these results are doubtful; see the notes after them.", "structure": {"cell": {"a": 4.615, "c": 22.558}, "sites": [["Hg", "3a", 0, 0, 0], ["Cd", "3a", 0, 0, 0.4997], ["Te", "3a", 0, 0, 0.1255], ["Te", "3a", 0, 0, 0.6249]], "relaxed_in": "r²SCAN+rVV10", "starting_structure": "a calculated one from the Materials Project"}, "values": {"has_imaginary_modes": false, "highest_frequency_cm-1": 156, "optical_frequencies_at_gamma_cm-1": [21, 21, 88, 113, 113, 125, 144, 144, 144], "frequencies_at_zone_boundary_cm-1": {"q = (0, 1/2, 1)": [15, 17, 26, 28, 89, 109, 127, 130, 132, 142, 147, 148], "q = (0, 0, 3/2)": [17, 17, 23, 23, 57, 73, 115, 115, 135, 144, 144, 156], "q = (1/2, 0, 1/2)": [18, 29, 32, 41, 85, 100, 126, 128, 136, 142, 147, 153]}, "dispersion_cm-1": {"(ζ, 0, 0)": {"ζ = 0": [0, 0, 0, 21, 21, 88, 113, 113, 125, 144, 144, 144], "ζ = 3/8*": [19, 26, 31, 36, 78, 100, 125, 126, 136, 142, 147, 154], "ζ = 3/4": [21, 24, 31, 37, 68, 84, 122, 124, 136, 142, 145, 156], "ζ = 9/8*": [14, 25, 26, 32, 50, 79, 117, 120, 132, 144, 145, 153], "ζ = 3/2": [15, 17, 26, 28, 89, 109, 127, 130, 132, 142, 147, 148]}, "(ζ, ζ, 0)": {"ζ = 0": [0, 0, 0, 21, 21, 88, 113, 113, 125, 144, 144, 144], "ζ = 1/6*": [18, 26, 35, 38, 65, 93, 123, 124, 135, 141, 148, 155], "ζ = 1/4": [23, 25, 37, 45, 81, 101, 122, 128, 136, 141, 148, 156], "ζ = 1/3*": [20, 24, 35, 45, 88, 104, 125, 127, 135, 142, 146, 156], "ζ = 1/2": [15, 17, 26, 28, 89, 109, 127, 130, 132, 142, 147, 148]}, "(0, 0, ζ)": {"ζ = 0": [0, 0, 0, 21, 21, 88, 113, 113, 125, 144, 144, 144], "ζ = 3/8*": [6, 6, 18, 21, 21, 88, 114, 114, 126, 144, 144, 146], "ζ = 3/4*": [11, 11, 22, 22, 35, 84, 114, 114, 130, 144, 144, 150], "ζ = 9/8*": [15, 15, 23, 23, 49, 78, 115, 115, 134, 144, 144, 154], "ζ = 3/2": [17, 17, 23, 23, 57, 73, 115, 115, 135, 144, 144, 156]}}, "density_of_states": {"bin_width_cm-1": 10, "percent_of_modes": [0, 5, 15, 11, 3, 1, 1, 2, 6, 3, 3, 2, 15, 8, 17, 8]}, "mean_frequency_cm-1": 92, "mean_frequency_by_element_cm-1": {"Hg": 58, "Cd": 94, "Te": 108}, "debye_temperature_of_the_mean_frequency_K": 177, "widest_gap_cm-1": 0, "zero_point_energy_meV_per_atom": 17.2, "vibrational_free_energy_meV_per_atom": {"50 K": 14, "100 K": 4, "200 K": -32, "298 K": -79, "600 K": -269, "1000 K": -582}, "vibrational_entropy_J_per_K_mol_atoms": {"50 K": 13.4, "100 K": 25.8, "200 K": 41.5, "298 K": 51.2, "600 K": 68.4, "1000 K": 81.1}, "isochoric_heat_capacity_J_per_K_mol_atoms": {"50 K": 14.4, "100 K": 20.9, "200 K": 23.8, "298 K": 24.4, "600 K": 24.8, "1000 K": 24.9}, "isochoric_specific_heat_at_298_K_J_per_g_K": 0.172, "mean_on_site_force_constant_N_per_m": {"Hg": 62, "Cd": 76, "Te": 104}, "rms_displacement_along_one_axis_at_298_K_Å": {"Hg": 0.208, "Cd": 0.169, "Te": 0.152}, "rms_displacement_along_one_axis_at_0_K_Å": {"Hg": 0.05, "Cd": 0.05, "Te": 0.044}, "rms_displacement_by_axis_at_298_K_Å": {"Hg": {"c": 0.206, "perpendicular to c": 0.209}, "Cd": {"c": 0.169, "perpendicular to c": 0.168}, "Te": {"c": 0.151, "perpendicular to c": 0.153}}}, "ground_state": {"method": "r²SCAN+rVV10", "program": "dft", "energy_above_hull_meV_per_atom": 4, "magnetic_order": "none"}, "notes_on_the_results": {"notes": ["For the interpolation, each force constant is shared among its pair's periodic images, with weights that fall as the seventh power of their distance, and the shares are then adjusted to meet Born and Huang's conditions of rotational invariance and zero stress. That leaves the modes at the superlattice's own wavevectors as they were calculated.", "With so small a gap the electrons are smeared by 0.15 eV, as a metal's are, which can put some of them across it.", "The zone's boundary is listed only where a wave doubles the cell. The softest mode there has 75% of its kinetic energy on Hg and 25% on Te, and moves the atoms mostly perpendicular to c. Hg moves furthest.", "The spectrum has no gap wider than 6 cm⁻¹.", "The dispersion's lines are in the reciprocal axes of the conventional cell, and run from Γ up to the wave that doubles the primitive cell. A point with * is interpolated, which is least sure for the lowest branches, and can make a real mode imaginary, or an imaginary one real. Without the LO–TO splitting, its longitudinal modes may be too low at ζ = 0, and any interpolated point is less sure.", "The remaining notes are on the crystal's structure and ground state.", "In r²SCAN+rVV10, a gap as narrow as this crystal's is often half the real one, or less."]}, "run_times": {"this_property": ["r²SCAN+rVV10 single point (4 atoms, 1,600 k-points): 46 s on 4 vCPUs (AMD EPYC).", "r²SCAN+rVV10 single point, 77 runs: from 25 s (4 atoms, 3,136 k-points) to 3.2 min (16 atoms, 400 k-points) on 16 vCPUs (AMD EPYC), summing to 2.1 h.", "phonopy, phonon spectrum and thermal properties from given force constants (4 atoms): 2 s on 4 vCPUs (AMD EPYC).", "phonopy, phonon spectrum and thermal properties from given force constants (4 atoms): 1 s on 1 vCPU (Intel Xeon).", "phonopy, phonon density of states from given force constants (4 atoms): 1 s on 1 vCPU (Intel Xeon).", "phonopy, phonon dispersion from given force constants (4 atoms): 1 s on 1 vCPU (Intel Xeon).", "Together these used 33 vCPU-hours."]}}